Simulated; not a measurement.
{"series": "Selective deposition: TiI₄ [titanium tetraiodide] on each surface", "what_changes": "the surface", "about": "These values are gathered from the members' own records, and the series may have further members that aren't given here. A pair of members is compared in the methods that have both. The methods disagree on it if two put it in opposite orders, each by more than any stated margin, and it's otherwise too close to tell if one is within that margin. Signs are counted likewise. A percentage is null where the mean size is within the margin. Agreement between methods doesn't show that they're right.", "quantities": [{"quantity": "the whole molecule's adsorption energy, in eV", "methods_and_checks": ["Plane-wave PAW DFT on slabs in the DFT code. Learned potentials proposed the structures, r²SCAN+rVV10 converged them, and any other method is a single point on those. Energies have no zero-point terms. The fastest of the searched reactions is taken for each member, by transition-state theory at 250 °C and 10 Pa, so its sort can change along the series. No rate can exceed the gas's collisions with a site. A star marks what is bound to the surface, and an amorphous face is one small patch, whose sites may not be typical. A product can fall back until its by-product leaves, or until a further step uses it up, which is assumed to take a second. An H atom that splits off an arriving molecule on a metal is assumed not to return. This method's transition states missed our check against measurements: r²SCAN+rVV10 put 18 of 19, mostly of small molecules on silicon and metals, lower against the gas than experiments do, and was off by 0.38 eV on average (76% of their mean size, or 3.7 decades in a rate at 250 °C), and rev-vdW-DF2 by 0.30 eV (59%). A second check judged r²SCAN+rVV10's mean errors by pass marks that we fixed beforehand. Its measurements are mostly of small molecules, and its desorptions mostly of weakly bound ones, near 200 K. The 55 free-energy barriers to desorption from metals were 22% off, mostly too high, which passes, but is no better than guessing one value for all (rev-vdW-DF2 was 30% off, mostly too low, and misses). Without Au and Ag r²SCAN+rVV10's error is 32%, which would miss. The 31 on bare oxides and graphite were 18% off, which passes (rev-vdW-DF2 was 29% off, and misses). The 20 prefactors of desorption were 1.5 decades off, mostly too high, which only just passes, but is no better than guessing one value for all. The 16 free-energy barriers to a first reaction on metals were 26% off, mostly too low, which misses (rev-vdW-DF2 was 26% off, mostly too low, and misses). The 14 free-energy barriers to a layer's decomposition on metals were 51% off, mostly too high, which misses, and is no better than guessing one value for all (rev-vdW-DF2 was 50% off, and misses). The worst was four times too high, in a perfect layer that left its fragments no free site, and 3 more layers gave no value. The 10 chances that a precursor reacts at a collision were 4.2 decades off, too high in 8, which misses, and is no better than guessing one value for all (rev-vdW-DF2 was 4.0 decades off, too high in 8, and misses). About half of those references are our estimates from the dose that saturates a face, whereas the calculation is for its best site. The 12 chances that H₂ or CH₄ reacts at a collision with a metal were 1.6 decades off, too high in 12, which passes (rev-vdW-DF2 was 1.0 decades off, too high in 10, and passes). The 43 full layers' densities were 27% off, which misses. On metals the outcome was right for 42 of 43 molecules that react on heating, and 18 of 27 that leave whole, which misses. Another 5 of its slowest cases hadn't ended. No rate was checked for a precursor of Mo, Ru or Hf, on a native oxide, or for any precursor on a layer. These are calculated steps on ideal slabs, and no forecast of whether or where a film grows, even where the methods agree. A rule that we built on such steps called 22 of 50 published cases of selective deposition rightly (44%), where always saying “no selectivity” gets 25."], "members": [{"member": "Si(100)-(2×1), with one H on each dimer atom", "note": "Our H-terminated Si(100) is taken to keep all its H, but a dimer's loss of H₂ costs only 2.2 eV on average in r²SCAN+rVV10. So a hot face has some bare dimers, whose reactions are left out, and can outweigh those that are given.", "r²SCAN+rVV10": -0.45, "rev-vdW-DF2": -0.46, "optB88-vdW": -0.62, "HSE06-D3(BJ)": -0.81}, {"member": "amorphous SiO₂ with 4.1 OH per nm²", "r²SCAN+rVV10": -0.78, "rev-vdW-DF2": -0.57, "optB88-vdW": -0.82, "HSE06-D3(BJ)": -1.07, "ωB97M-V": -0.9}, {"member": "amorphous Si₃N₄ with 4.3 NH₂ and 4.3 NH per nm²", "note": "One of the face's protons moved to, or well towards, another atom under the bound molecule. The binding includes that, and no barrier to it was searched for.", "r²SCAN+rVV10": -1.93, "rev-vdW-DF2": -1.7, "optB88-vdW": -1.91, "HSE06-D3(BJ)": -2.61, "ωB97M-V": -2.24}, {"member": "bare Cu(111)", "r²SCAN+rVV10": -3.23, "rev-vdW-DF2": -2.26, "optB88-vdW": -2.21}, {"member": "bare Ru(0001)", "r²SCAN+rVV10": -5.65, "rev-vdW-DF2": -4.97, "optB88-vdW": -4.67}, {"member": "bare TiN(100)", "r²SCAN+rVV10": -4.49, "rev-vdW-DF2": -3.84, "optB88-vdW": -4.01}, {"member": "methylated amorphous SiO₂ (a model of SiOCH), with 2.8 Si–CH₃ and 1.4 OH per nm²", "r²SCAN+rVV10": -0.6, "rev-vdW-DF2": -0.54, "optB88-vdW": -0.79, "HSE06-D3(BJ)": -0.92, "ωB97M-V": -0.69}], "agreement": {"margin": 0.03, "all methods": {"on_each_member's_sign": {"agree": 7, "disagree": 0}, "on_each_pair's_order": {"agree": 20, "disagree": 0, "too_close_to_tell": 1}}, "rev-vdW-DF2 against r²SCAN+rVV10": {"on_each_member's_sign": {"agree": 7, "disagree": 0}, "on_each_pair's_order": {"agree": 20, "disagree": 0, "too_close_to_tell": 1}, "mean_difference": 0.399, "mean_absolute_difference_as_percent_of_the_mean_size": 16.4, "mean_absolute_difference_in_changes_between_members_as_percent_of_their_mean_size": 17.9}, "optB88-vdW against r²SCAN+rVV10": {"on_each_member's_sign": {"agree": 7, "disagree": 0}, "on_each_pair's_order": {"agree": 20, "disagree": 0, "too_close_to_tell": 1}, "mean_difference": 0.3, "mean_absolute_difference_as_percent_of_the_mean_size": 16.9, "mean_absolute_difference_in_changes_between_members_as_percent_of_their_mean_size": 25.0}, "HSE06-D3(BJ) against r²SCAN+rVV10": {"on_each_member's_sign": {"agree": 4, "disagree": 0}, "on_each_pair's_order": {"agree": 6, "disagree": 0}, "mean_difference": -0.413, "mean_absolute_difference_as_percent_of_the_mean_size": 43.9, "mean_absolute_difference_in_changes_between_members_as_percent_of_their_mean_size": 26.2}, "ωB97M-V against r²SCAN+rVV10": {"on_each_member's_sign": {"agree": 3, "disagree": 0}, "on_each_pair's_order": {"agree": 3, "disagree": 0}, "mean_difference": -0.173, "mean_absolute_difference_as_percent_of_the_mean_size": 15.7, "mean_absolute_difference_in_changes_between_members_as_percent_of_their_mean_size": 16.5}}}, {"quantity": "the energy of the fastest reaction's top, from the reactants, in eV", "methods_and_checks": ["Plane-wave PAW DFT on slabs in the DFT code. Learned potentials proposed the structures, r²SCAN+rVV10 converged them, and any other method is a single point on those. Energies have no zero-point terms. The fastest of the searched reactions is taken for each member, by transition-state theory at 250 °C and 10 Pa, so its sort can change along the series. No rate can exceed the gas's collisions with a site. A star marks what is bound to the surface, and an amorphous face is one small patch, whose sites may not be typical. A product can fall back until its by-product leaves, or until a further step uses it up, which is assumed to take a second. An H atom that splits off an arriving molecule on a metal is assumed not to return. This method's transition states missed our check against measurements: r²SCAN+rVV10 put 18 of 19, mostly of small molecules on silicon and metals, lower against the gas than experiments do, and was off by 0.38 eV on average (76% of their mean size, or 3.7 decades in a rate at 250 °C), and rev-vdW-DF2 by 0.30 eV (59%). A second check judged r²SCAN+rVV10's mean errors by pass marks that we fixed beforehand. Its measurements are mostly of small molecules, and its desorptions mostly of weakly bound ones, near 200 K. The 55 free-energy barriers to desorption from metals were 22% off, mostly too high, which passes, but is no better than guessing one value for all (rev-vdW-DF2 was 30% off, mostly too low, and misses). Without Au and Ag r²SCAN+rVV10's error is 32%, which would miss. The 31 on bare oxides and graphite were 18% off, which passes (rev-vdW-DF2 was 29% off, and misses). The 20 prefactors of desorption were 1.5 decades off, mostly too high, which only just passes, but is no better than guessing one value for all. The 16 free-energy barriers to a first reaction on metals were 26% off, mostly too low, which misses (rev-vdW-DF2 was 26% off, mostly too low, and misses). The 14 free-energy barriers to a layer's decomposition on metals were 51% off, mostly too high, which misses, and is no better than guessing one value for all (rev-vdW-DF2 was 50% off, and misses). The worst was four times too high, in a perfect layer that left its fragments no free site, and 3 more layers gave no value. The 10 chances that a precursor reacts at a collision were 4.2 decades off, too high in 8, which misses, and is no better than guessing one value for all (rev-vdW-DF2 was 4.0 decades off, too high in 8, and misses). About half of those references are our estimates from the dose that saturates a face, whereas the calculation is for its best site. The 12 chances that H₂ or CH₄ reacts at a collision with a metal were 1.6 decades off, too high in 12, which passes (rev-vdW-DF2 was 1.0 decades off, too high in 10, and passes). The 43 full layers' densities were 27% off, which misses. On metals the outcome was right for 42 of 43 molecules that react on heating, and 18 of 27 that leave whole, which misses. Another 5 of its slowest cases hadn't ended. No rate was checked for a precursor of Mo, Ru or Hf, on a native oxide, or for any precursor on a layer. These are calculated steps on ideal slabs, and no forecast of whether or where a film grows, even where the methods agree. A rule that we built on such steps called 22 of 50 published cases of selective deposition rightly (44%), where always saying “no selectivity” gets 25."], "members": [{"member": "Si(100)-(2×1), with one H on each dimer atom", "note": "Si–H* + TiI₄ → Si–I* + TiHI₃. In r²SCAN+rVV10 its products lie 0.32 eV above that top, which can matter more to its rate. Our H-terminated Si(100) is taken to keep all its H, but a dimer's loss of H₂ costs only 2.2 eV on average in r²SCAN+rVV10. So a hot face has some bare dimers, whose reactions are left out, and can outweigh those that are given.", "r²SCAN+rVV10": 0.61, "rev-vdW-DF2": 0.57, "optB88-vdW": 0.46, "HSE06-D3(BJ)": 0.07}, {"member": "amorphous SiO₂ with 4.1 OH per nm²", "note": "O–H* + TiI₄ → O–TiI₃* + HI.", "r²SCAN+rVV10": -0.35, "rev-vdW-DF2": -0.28, "optB88-vdW": -0.51, "HSE06-D3(BJ)": -0.63, "ωB97M-V": -0.3}, {"member": "amorphous Si₃N₄ with 4.3 NH₂ and 4.3 NH per nm²", "note": "N–H* + TiI₄ → N–TiI₃* + HI. Bonds other than its own changed too, and the energies include that. At its path's end the HI has given its proton to another atom, so its desorption energy includes its forming again. In r²SCAN+rVV10 its products lie 0.29 eV above that top, which can matter more to its rate. One of the face's protons moved to, or well towards, another atom under the bound molecule. The binding includes that, and no barrier to it was searched for.", "rev-vdW-DF2": -0.64, "HSE06-D3(BJ)": -1.35}, {"member": "bare Cu(111)", "note": "TiI₄ → TiI₃* + I*.", "r²SCAN+rVV10": -3.04, "rev-vdW-DF2": -2.08, "optB88-vdW": -2.04}, {"member": "bare TiN(100)", "note": "TiI₄ → TiI₃* + I*.", "r²SCAN+rVV10": -3.74, "rev-vdW-DF2": -3.1, "optB88-vdW": -3.3}, {"member": "methylated amorphous SiO₂ (a model of SiOCH), with 2.8 Si–CH₃ and 1.4 OH per nm²", "note": "O–H* + TiI₄ → O–TiI₃* + HI.", "r²SCAN+rVV10": -0.1, "rev-vdW-DF2": -0.04, "optB88-vdW": -0.27, "HSE06-D3(BJ)": -0.38, "ωB97M-V": -0.08}]}, {"quantity": "the fastest reaction's barrier from the bound molecule, in eV", "methods_and_checks": ["Plane-wave PAW DFT on slabs in the DFT code. Learned potentials proposed the structures, r²SCAN+rVV10 converged them, and any other method is a single point on those. Energies have no zero-point terms. The fastest of the searched reactions is taken for each member, by transition-state theory at 250 °C and 10 Pa, so its sort can change along the series. No rate can exceed the gas's collisions with a site. A star marks what is bound to the surface, and an amorphous face is one small patch, whose sites may not be typical. A product can fall back until its by-product leaves, or until a further step uses it up, which is assumed to take a second. An H atom that splits off an arriving molecule on a metal is assumed not to return. This method's transition states missed our check against measurements: r²SCAN+rVV10 put 18 of 19, mostly of small molecules on silicon and metals, lower against the gas than experiments do, and was off by 0.38 eV on average (76% of their mean size, or 3.7 decades in a rate at 250 °C), and rev-vdW-DF2 by 0.30 eV (59%). A second check judged r²SCAN+rVV10's mean errors by pass marks that we fixed beforehand. Its measurements are mostly of small molecules, and its desorptions mostly of weakly bound ones, near 200 K. The 55 free-energy barriers to desorption from metals were 22% off, mostly too high, which passes, but is no better than guessing one value for all (rev-vdW-DF2 was 30% off, mostly too low, and misses). Without Au and Ag r²SCAN+rVV10's error is 32%, which would miss. The 31 on bare oxides and graphite were 18% off, which passes (rev-vdW-DF2 was 29% off, and misses). The 20 prefactors of desorption were 1.5 decades off, mostly too high, which only just passes, but is no better than guessing one value for all. The 16 free-energy barriers to a first reaction on metals were 26% off, mostly too low, which misses (rev-vdW-DF2 was 26% off, mostly too low, and misses). The 14 free-energy barriers to a layer's decomposition on metals were 51% off, mostly too high, which misses, and is no better than guessing one value for all (rev-vdW-DF2 was 50% off, and misses). The worst was four times too high, in a perfect layer that left its fragments no free site, and 3 more layers gave no value. The 10 chances that a precursor reacts at a collision were 4.2 decades off, too high in 8, which misses, and is no better than guessing one value for all (rev-vdW-DF2 was 4.0 decades off, too high in 8, and misses). About half of those references are our estimates from the dose that saturates a face, whereas the calculation is for its best site. The 12 chances that H₂ or CH₄ reacts at a collision with a metal were 1.6 decades off, too high in 12, which passes (rev-vdW-DF2 was 1.0 decades off, too high in 10, and passes). The 43 full layers' densities were 27% off, which misses. On metals the outcome was right for 42 of 43 molecules that react on heating, and 18 of 27 that leave whole, which misses. Another 5 of its slowest cases hadn't ended. No rate was checked for a precursor of Mo, Ru or Hf, on a native oxide, or for any precursor on a layer. These are calculated steps on ideal slabs, and no forecast of whether or where a film grows, even where the methods agree. A rule that we built on such steps called 22 of 50 published cases of selective deposition rightly (44%), where always saying “no selectivity” gets 25."], "members": [{"member": "Si(100)-(2×1), with one H on each dimer atom", "note": "Si–H* + TiI₄ → Si–I* + TiHI₃. In r²SCAN+rVV10 its products lie 0.32 eV above that top, which can matter more to its rate. Our H-terminated Si(100) is taken to keep all its H, but a dimer's loss of H₂ costs only 2.2 eV on average in r²SCAN+rVV10. So a hot face has some bare dimers, whose reactions are left out, and can outweigh those that are given.", "r²SCAN+rVV10": 1.06, "rev-vdW-DF2": 1.03, "optB88-vdW": 1.08, "HSE06-D3(BJ)": 0.87}, {"member": "amorphous SiO₂ with 4.1 OH per nm²", "note": "O–H* + TiI₄ → O–TiI₃* + HI.", "r²SCAN+rVV10": 0.43, "rev-vdW-DF2": 0.28, "optB88-vdW": 0.31, "HSE06-D3(BJ)": 0.44, "ωB97M-V": 0.6}, {"member": "amorphous Si₃N₄ with 4.3 NH₂ and 4.3 NH per nm²", "note": "N–H* + TiI₄ → N–TiI₃* + HI. Bonds other than its own changed too, and the energies include that. At its path's end the HI has given its proton to another atom, so its desorption energy includes its forming again. In r²SCAN+rVV10 its products lie 0.29 eV above that top, which can matter more to its rate. One of the face's protons moved to, or well towards, another atom under the bound molecule. The binding includes that, and no barrier to it was searched for.", "rev-vdW-DF2": 1.06, "optB88-vdW": 1.08, "HSE06-D3(BJ)": 1.26}, {"member": "bare Cu(111)", "note": "TiI₄ → TiI₃* + I*.", "r²SCAN+rVV10": 0.19, "rev-vdW-DF2": 0.18, "optB88-vdW": 0.16}, {"member": "bare TiN(100)", "note": "TiI₄ → TiI₃* + I*.", "r²SCAN+rVV10": 0.75, "rev-vdW-DF2": 0.74, "optB88-vdW": 0.71}, {"member": "methylated amorphous SiO₂ (a model of SiOCH), with 2.8 Si–CH₃ and 1.4 OH per nm²", "note": "O–H* + TiI₄ → O–TiI₃* + HI.", "r²SCAN+rVV10": 0.5, "rev-vdW-DF2": 0.51, "optB88-vdW": 0.52, "HSE06-D3(BJ)": 0.54, "ωB97M-V": 0.6}]}, {"quantity": "the fastest reaction's effective free-energy barrier G at 250 °C and 10 Pa, in eV, such that its rate for a site is (kT/h) exp(−G/kT)", "methods_and_checks": ["Plane-wave PAW DFT on slabs in the DFT code. Learned potentials proposed the structures, r²SCAN+rVV10 converged them, and any other method is a single point on those. Energies have no zero-point terms. The fastest of the searched reactions is taken for each member, by transition-state theory at 250 °C and 10 Pa, so its sort can change along the series. No rate can exceed the gas's collisions with a site. A star marks what is bound to the surface, and an amorphous face is one small patch, whose sites may not be typical. A product can fall back until its by-product leaves, or until a further step uses it up, which is assumed to take a second. An H atom that splits off an arriving molecule on a metal is assumed not to return. This method's transition states missed our check against measurements: r²SCAN+rVV10 put 18 of 19, mostly of small molecules on silicon and metals, lower against the gas than experiments do, and was off by 0.38 eV on average (76% of their mean size, or 3.7 decades in a rate at 250 °C), and rev-vdW-DF2 by 0.30 eV (59%). A second check judged r²SCAN+rVV10's mean errors by pass marks that we fixed beforehand. Its measurements are mostly of small molecules, and its desorptions mostly of weakly bound ones, near 200 K. The 55 free-energy barriers to desorption from metals were 22% off, mostly too high, which passes, but is no better than guessing one value for all (rev-vdW-DF2 was 30% off, mostly too low, and misses). Without Au and Ag r²SCAN+rVV10's error is 32%, which would miss. The 31 on bare oxides and graphite were 18% off, which passes (rev-vdW-DF2 was 29% off, and misses). The 20 prefactors of desorption were 1.5 decades off, mostly too high, which only just passes, but is no better than guessing one value for all. The 16 free-energy barriers to a first reaction on metals were 26% off, mostly too low, which misses (rev-vdW-DF2 was 26% off, mostly too low, and misses). The 14 free-energy barriers to a layer's decomposition on metals were 51% off, mostly too high, which misses, and is no better than guessing one value for all (rev-vdW-DF2 was 50% off, and misses). The worst was four times too high, in a perfect layer that left its fragments no free site, and 3 more layers gave no value. The 10 chances that a precursor reacts at a collision were 4.2 decades off, too high in 8, which misses, and is no better than guessing one value for all (rev-vdW-DF2 was 4.0 decades off, too high in 8, and misses). About half of those references are our estimates from the dose that saturates a face, whereas the calculation is for its best site. The 12 chances that H₂ or CH₄ reacts at a collision with a metal were 1.6 decades off, too high in 12, which passes (rev-vdW-DF2 was 1.0 decades off, too high in 10, and passes). The 43 full layers' densities were 27% off, which misses. On metals the outcome was right for 42 of 43 molecules that react on heating, and 18 of 27 that leave whole, which misses. Another 5 of its slowest cases hadn't ended. No rate was checked for a precursor of Mo, Ru or Hf, on a native oxide, or for any precursor on a layer. These are calculated steps on ideal slabs, and no forecast of whether or where a film grows, even where the methods agree. A rule that we built on such steps called 22 of 50 published cases of selective deposition rightly (44%), where always saying “no selectivity” gets 25."], "members": [{"member": "Si(100)-(2×1), with one H on each dimer atom", "note": "Si–H* + TiI₄ → Si–I* + TiHI₃. In r²SCAN+rVV10 its products lie 0.32 eV above that top, which can matter more to its rate. In r²SCAN+rVV10 that rate is 10^-7.7 s⁻¹. Our H-terminated Si(100) is taken to keep all its H, but a dimer's loss of H₂ costs only 2.2 eV on average in r²SCAN+rVV10. So a hot face has some bare dimers, whose reactions are left out, and can outweigh those that are given.", "r²SCAN+rVV10": 2.15, "rev-vdW-DF2": 2.11, "optB88-vdW": 2.0, "HSE06-D3(BJ)": 1.61}, {"member": "amorphous SiO₂ with 4.1 OH per nm²", "note": "O–H* + TiI₄ → O–TiI₃* + HI. In r²SCAN+rVV10 that rate is 10^1.4 s⁻¹.", "r²SCAN+rVV10": 1.21, "rev-vdW-DF2": 1.27, "optB88-vdW": 1.05, "HSE06-D3(BJ)": 0.96, "ωB97M-V": 1.26}, {"member": "amorphous Si₃N₄ with 4.3 NH₂ and 4.3 NH per nm²", "note": "N–H* + TiI₄ → N–TiI₃* + HI. Bonds other than its own changed too, and the energies include that. At its path's end the HI has given its proton to another atom, so its desorption energy includes its forming again. In r²SCAN+rVV10 its products lie 0.29 eV above that top, which can matter more to its rate. In r²SCAN+rVV10 that rate is 10^1.3 s⁻¹. One of the face's protons moved to, or well towards, another atom under the bound molecule. The binding includes that, and no barrier to it was searched for.", "rev-vdW-DF2": 1.19, "optB88-vdW": 1.2, "HSE06-D3(BJ)": 1.39}, {"member": "bare Cu(111)", "note": "TiI₄ → TiI₃* + I*. No value is given, since a reaction is crossed far faster than any lasts, so that the rate would rest on what happens next. Even unreacted, the molecule stays bound for over a second."}, {"member": "bare TiN(100)", "note": "TiI₄ → TiI₃* + I*. No value is given, since a reaction is crossed far faster than any lasts, so that the rate would rest on what happens next. Even unreacted, the molecule stays bound for over a second."}, {"member": "methylated amorphous SiO₂ (a model of SiOCH), with 2.8 Si–CH₃ and 1.4 OH per nm²", "note": "O–H* + TiI₄ → O–TiI₃* + HI. In r²SCAN+rVV10 that rate is 10^0.4 s⁻¹.", "r²SCAN+rVV10": 1.31, "rev-vdW-DF2": 1.37, "optB88-vdW": 1.14, "HSE06-D3(BJ)": 1.04, "ωB97M-V": 1.33}]}]}